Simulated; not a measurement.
{"formula": "Na6FeBr2Cl6", "space_group": "Fm-3m", "property": "altermagnetism and spin splitting", "method": {"name": "r²SCAN+U+rVV10 (U = 2.5 eV on Fe)", "program": "dft", "known_error": "Its classing of a given order agreed with a second analysis for all 137 antiferromagnets in our tests, so it is as sure as the calculated order and structure."}, "notes": ["These values belong to the calculated collinear order, which may well not be the real one, and another order would have others.", "The remaining notes are on the crystal's structure and ground state.", "In our tests on five chlorides and bromides, the gap in r²SCAN with a U was up to 1.5 eV too narrow.", "r²SCAN+U+rVV10 can choose the wrong magnetic order, or give one to a crystal that really has none."], "caution": "The crystal's structure or ground state is in some doubt; see the notes after the results.", "values": {"is_altermagnet": false, "largest_spin_moment_within_a_sphere_μB": 3.65}, "structure": {"cell": {"a": 11.272}, "sites": [["Na", "24d", 0, 0.25, 0.25], ["Fe", "4a", 0, 0, 0], ["Br", "8c", 0.25, 0.25, 0.25], ["Cl", "24e", 0.2245, 0, 0]], "relaxed_in": "r²SCAN+U+rVV10 (U = 2.5 eV on Fe)", "starting_structure": "a calculated one, made by putting other elements into a structure from the Materials Project or the Crystallography Open Database and relaxing it with the learned potential PET-OMat"}, "ground_state": {"method": "r²SCAN+U+rVV10", "program": "dft", "energy_above_hull_meV_per_atom": 18, "magnetic_order": "antiferromagnetic", "kind_of_order_is_decided_in_this_method": false}, "notes_on_the_results": {"notes": ["In the calculated order, spins are opposed in all of the Fe–Fe pairs at 7.95 Å and in 3/5 at 7.97 Å. The real crystal's pattern can be another.", "It isn't an altermagnet, since a translation takes one spin's atoms to the other's, which makes the two spins' bands the same at every k-point. None of the orders that were searched is one.", "The remaining notes are on the crystal's structure and ground state.", "The magnetic order is undecided, since the lowest states are too close to rank with confidence. The spins lie 8.0 Å or more apart and hardly couple, so they would be paramagnetic at all but the lowest temperatures.", "The gap depends on the order: in r²SCAN+U+rVV10 and on the same k-points, another state, with a net moment of 4.0 μB per formula unit, has a gap that is 0.07 eV narrower."]}}